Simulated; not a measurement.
{"property": "capture of carriers at a defect's level", "host": "α-Al₂O₃", "formula": "Al2O3", "space_group": "R-3c", "defect": "Zn on a site of Al next to Zn on a site of Al", "symbol": "Zn_Al–Zn_Al", "level": "(+1/0)", "series": ["Capture at the levels of Zn_Al–Zn_Al in α-Al₂O₃", "Capture at the (+1/0) level of Zn_Al in α-Al₂O₃, alone and with a neighbouring defect"], "method": "Every value is calculated by DFT, and not measured, in our plane-wave PAW DFT code. Each is under its method's name: the screened hybrid HSE06; DD-r²SCAN, which is r²SCAN with a share of 1/ε∞ = 0.322 of unscreened exact exchange; the middle-range hybrid HISS; or plain r²SCAN, whose gap is too narrow. The cell has 190 sites, on r²SCAN's lattice, with one mean-value k-point and smooth cutoffs centred on 510 eV (HSE06 and HISS) and 540 eV (DD-r²SCAN and r²SCAN). Each charge's start came from a search of many sites, shapes and spins in r²SCAN and HSE06, on an earlier build. HSE06 relaxed those starts. To find two states that a downhill path joins, one charge's structure is then given the other charge and relaxed. Each method relaxed both states at those spins, and followed each along the line through the minima, with closed shells kept unpolarised. Lower electronic states were searched for at both minima's structures, and not at the other points. The points take a looser SCF tolerance than the default, which moved a test's energy by under 0.2 meV. Where the carrier leaves its orbital on the defect, the difference of the two curves is extended as a straight line. Levels have Kumagai and Oba's correction (Phys. Rev. B 89, 195205), and count from that method's own band edges. The ions beyond the cell are added, as a second vibration that a point charge displaces, to the relaxation energies, Huang–Rhys factors, light, barriers and cross-sections. Cross-sections follow Alkauskas, Yan and Van de Walle (Phys. Rev. B 90, 075202), on each method's anharmonic curves. All take HSE06's electron–phonon coupling with the bands within 26 meV of the edge, uncorrected for the cell's charge, and a point charge's Sommerfeld factor at HSE06's harmonic mean mass. That analysis is by our own code. There is no spin–orbit coupling, dispersion term, vibrational entropy or narrowing of the gap by vibrations.", "lab_check": {"result": "This kind missed most of the marks that were set before it was compared with measurements. Only its levels passed. The figures are HSE06's, mostly for Si, Ge and GaN, and no gate oxide or silicon nitride was checked.", "levels": "Passed in HSE06 and DD-r²SCAN, and missed in the other two. 55 of 57 were found, and missed by 0.13 eV on average (10% of the gap), and by up to 0.67. DD-r²SCAN's missed by 0.13, HISS's by 0.18 and r²SCAN's by 0.28. Differences within a host missed by 0.14 eV, which is 90% of their mean size, though those over 0.2 eV had the right sign in 93% of pairs. The only three in oxides (Ga₂O₃ and ZnO) were all about 0.4 eV too shallow (34 to 71% of their depth). HSE06's gaps of GaN and AlN are 8% too narrow, and the other hybrids' 5 to 16% too wide. Oxides' gaps may be further off.", "relaxation_energies": "Missed. 20 were too large by 0.17 eV on average (53% of the measured mean), as an offset and not a factor, and the other hybrids' were larger still. In GaN about 0.07 eV of that comes from how the measured ones are defined. Changes within a host were good to 28%, and those over 0.1 eV had the right sign in 96% of pairs. Ten phonon energies were 37% too low, largely as they leave out the ions beyond the cell.", "light": "Missed. All 16 energies were too low, by 0.45 eV on average (17%; DD-r²SCAN's missed by 12% and HISS's by 11%) and by up to 1.3 in ZnO, though changes over 0.2 eV within a host all had the right sign. Ten widths in GaN were within 11% on average, but their order was unreliable.", "cross_sections": "Missed badly. 30 of 44 got a value. The 16 that release under three times their relaxation energy were off by a median factor of 10, and by up to 10⁵. The other 14 were off by a median factor of about 6,000, and by up to 10¹⁰ or more, nearly all too low, as were all 7 at attractive centres.", "barriers": "Missed. The cross-sections' own had a value for only 11, which missed by 0.02 eV on average, or as much as their size. Of the 16 classical barriers on the curves, 8 were under 0.1 eV, and the rest were 0.12 to 2.3 eV. So a high barrier or a small cross-section here doesn't show that the real capture is slow."}, "known_error": "A random sample, of 69 levels of 25 defects, was repeated in HSE06 in a cell about twice as large, at one k-point. In gaps over 2 eV the levels moved by 0.3% of the gap on average, the relaxation energies by 1.5% of their mean and the barriers by 5% of theirs. In narrower gaps those were 1.3%, 7% and 27%, the last mostly in a few cases. Cross-sections typically moved under twofold, but at worst by over 10⁵ (in Ge). By the later, fuller set of those repeats, about one in nine distances between the minima, and one in seven Huang–Rhys factors, moved by 10% or more. Searching 26 crossings in all coordinates changed their barriers by about 20% of their mean, and lowered 5 by over 0.1 eV. In a small cell, VASP's HSE06 repeated 172 sums of the two relaxation energies to 0.3% of their mean in the wider gaps, and to 0.5% in the narrower. In one more it ended in another electronic state, and was 55% higher. A barrier that rests on an extended curve is rough. Searching 61 defects again, with three times the random moves, found a lower state at 7 of their 183 stable charges (4%).", "definitions": "Q is the mass-weighted distance along the straight line from the higher charge's minimum (x = 0) to the lower's (x = 1). A charge's relaxation energy is its energy at the other's structure above its own minimum. Its phonon energy is from the cell's curvature along Q about that minimum, and its Huang–Rhys factor counts the phonons in its relaxation. A barrier on the curves is the least classical energy at which the two states meet, with the carrier at its band's edge. Tunnelling or a crossing off the line can make a real activation energy far lower, and a repulsive centre's field adds to it. Marcus's is (released − λ)²/4λ, for the mean relaxation energy λ, where the two are within twofold. A capture is inverted if it releases more than the final charge's relaxation energy. Light's energies are vertical ones, between the level and that band's edge. They're given where they lie in the gap and both charges keep the carrier on the defect, and don't show that it glows. A width is at half height, for a Gaussian. It takes one vibration along the line for all those in the cell, and so is narrower than they would give wherever soft and stiff ones both take part. A cross-section is for direct capture by many phonons alone, into one final structure, and is the coefficient over √(3kT/m), with the density-of-states mass. It leaves out capture through excited or hydrogen-like states, other vibrations, Auger capture and light, so a real one can be far larger. The carrier is taken to be in its band, though many oxides trap holes by themselves. A host's atom between the sites, with an empty site beside it, has sometimes just swung aside by about 1 Å, with its bonds whole. A small v is a vacancy.", "notes_with_values_in_HSE06_unless_they_name_another_method": ["Some of these results are doubtful; see the notes after them."], "band_gap_eV": {"HSE06": 8.11, "DD-r²SCAN": 10.15, "HISS": 9.45, "r²SCAN": 7.15}, "level_above_valence_band_eV": {"HSE06": 0.61, "DD-r²SCAN": 1.59, "HISS": 1.05, "r²SCAN": 0.26}, "distance_between_the_minima_u½Å": {"HSE06": 1.71, "DD-r²SCAN": 3.05, "HISS": 3.02, "r²SCAN": 0.6}, "longest_move_of_an_atom_Å": {"HSE06": 0.15, "DD-r²SCAN": 0.22, "HISS": 0.22, "r²SCAN": 0.03}, "part_of_each_relaxation_energy_from_ions_beyond_the_cell_eV": 0.39, "states": [{"charge": 1, "net_spin_μB": 3, "structure_in_HSE06": "One Zn lies on a 6-fold site of Al, with 6 O at 1.91 to 2.20 Å. One Zn lies on a 6-fold site of Al, with 6 O at 1.92 to 2.09 Å. Those two atoms are 3.55 Å apart.", "relaxation_energy_eV": {"HSE06": 0.68, "DD-r²SCAN": 1.14, "HISS": 1.06, "r²SCAN": 0.51}, "phonon_energy_meV": {"HSE06": 37, "r²SCAN": 53}, "Huang_Rhys_factor": {"HSE06": 12.0, "r²SCAN": 5.8}}, {"charge": 0, "net_spin_μB": 2, "structure_in_HSE06": "One Zn lies on a 6-fold site of Al, with 6 O at 1.91 to 2.31 Å. One Zn lies on a 6-fold site of Al, with 6 O at 1.94 to 2.15 Å. Those two atoms are 3.57 Å apart.", "relaxation_energy_eV": {"HSE06": 0.74, "DD-r²SCAN": 1.31, "HISS": 1.3, "r²SCAN": 0.53}, "phonon_energy_meV": {"HSE06": 38, "r²SCAN": 56}, "Huang_Rhys_factor": {"HSE06": 13.0, "r²SCAN": 6.1}}], "electron_capture": {"reaction": "Zn_Al–Zn_Al(+1) + e⁻ → Zn_Al–Zn_Al(0)", "centre": "attractive", "energy_released_eV": {"HSE06": 7.5, "DD-r²SCAN": 8.56, "HISS": 8.4, "r²SCAN": 6.89}, "barrier_rests_on_an_extended_curve_in": "HSE06 and r²SCAN", "barrier_on_the_curves_eV": {"HSE06": "over 2.5", "r²SCAN": "over 2.5"}, "Marcus's_barrier_eV": {"HSE06": "over 2.5", "DD-r²SCAN": "over 2.5", "HISS": "over 2.5", "r²SCAN": "over 2.5"}, "emitted_light_eV": {"HSE06": 6.76, "DD-r²SCAN": 7.25, "HISS": 7.1, "r²SCAN": 6.36}, "its_width_at_0_K_eV": {"HSE06": 0.52, "r²SCAN": 0.53}, "absorbed_light_that_frees_the_carrier_eV": {"DD-r²SCAN": 9.7}, "doubts_on_the_cross_section": "In HSE06 the capture releases over three times its relaxation energy, where one vibration gives far too little, and other routes usually take over. An attractive centre often captures much faster through its hydrogen-like states.", "direct_multiphonon_cross_section_at_300_K_cm²": {"HSE06": "under 1e-24", "r²SCAN": "under 1e-24"}, "in_HSE06": {"coupling_eV_per_u½Å": 0.0019, "coupling_taken_at": "Zn_Al–Zn_Al(0)", "Sommerfeld_factor_at_300_K": 10.0}}, "hole_capture": {"reaction": "Zn_Al–Zn_Al(0) + h⁺ → Zn_Al–Zn_Al(+1)", "centre": "neutral", "energy_released_eV": {"HSE06": 0.61, "DD-r²SCAN": 1.59, "HISS": 1.05, "r²SCAN": 0.26}, "barrier_on_the_curves_eV": {"HSE06": 0.0, "r²SCAN": 0.03}, "Marcus's_barrier_eV": {"HSE06": 0.0, "DD-r²SCAN": 0.03, "HISS": 0.0, "r²SCAN": 0.03}, "emitted_light_eV": {"DD-r²SCAN": 0.45}, "absorbed_light_that_frees_the_carrier_eV": {"HSE06": 1.35, "DD-r²SCAN": 2.9, "HISS": 2.35, "r²SCAN": 0.79}, "doubts_on_the_cross_section": "A value over 2.0e-14 cm² passes what s-wave scattering allows at 300 K, so it only shows that the capture is very fast.", "direct_multiphonon_cross_section_at_300_K_cm²": {"HSE06": 5.5e-14, "r²SCAN": 3.7e-15}, "in_HSE06": {"coupling_eV_per_u½Å": 0.076, "coupling_taken_at": "Zn_Al–Zn_Al(+1)", "Sommerfeld_factor_at_300_K": 1.0, "coefficient_at_300_K_cm³_per_s": 4.4e-07, "cross_section_cm²": {"150 K": 8.2e-14, "450 K": 4.2e-14}, "its_activation_energy_near_300_K_eV": -0.02}}, "agreement_between_methods": {"the_level_lies": {"in the gap's lower half": "HSE06, DD-r²SCAN, HISS and r²SCAN"}, "the_lower_barrier_on_the_curves_is": {"the hole's": "HSE06 and r²SCAN"}, "the_electron's_capture_is": {"inverted": "HSE06, DD-r²SCAN, HISS and r²SCAN"}, "the_hole's_capture_is": {"not inverted": "HSE06, HISS and r²SCAN", "inverted": "DD-r²SCAN"}}, "atoms_in_HSE06": {"orbital_that_takes_the_carrier": "By Löwdin's projections at x = 0.5 and one k-point, which can make like atoms differ, it has 19% on O8 (mostly p), 17% on O7 (mostly p), 15% on O3 (mostly p), 14% on O2 (mostly p) and 11% on Zn2 (mostly d), and 3% on the half of the atoms that is furthest from the defect.", "bonds_and_near_distances_that_change_most_Å_from_+1_to_0": ["O9–Zn1 2.073 → 2.308", "O7–Zn2 2.064 → 2.150", "Al3–O4 1.966 → 1.897", "O9–Al2 1.974 → 2.041", "O8–Zn2 2.068 → 2.129", "Al1–O8 2.001 → 1.946"], "columns": "atom | place at x = 0, in Å from the defect's middle | move to x = 1, in Å | moments at x = 0 and 1, in μB | Bader charges likewise", "nearest_atoms": ["Zn1 | 0.00 -1.38 -1.11 | -0.05 0.01 -0.08 | 0.17 0.10 | 1.47 1.42", "Zn2 | 0.00 1.38 1.11 | 0.00 0.01 -0.05 | 0.17 0.07 | 1.48 1.42", "O1 | 0.75 -2.97 -1.87 | 0.03 0.00 0.01 | 0.07 0.04 | -1.57 -1.60", "O2 | 1.74 1.49 0.30 | 0.04 0.01 -0.03 | 0.14 0.01 | -1.51 -1.63", "O3 | -0.99 2.81 0.29 | -0.03 0.03 -0.02 | 0.16 0.02 | -1.50 -1.62", "O4 | -1.77 -1.28 -1.86 | -0.05 0.03 -0.04 | 0.17 0.04 | -1.49 -1.61", "O5 | 0.97 0.10 -1.87 | 0.02 0.00 0.01 | 0.04 0.04 | -1.60 -1.60", "O6 | -0.85 -0.27 0.35 | 0.02 0.02 0.00 | 0.38 0.42 | -1.26 -1.23", "O7 | 0.70 0.07 2.54 | 0.02 -0.04 0.01 | 0.18 0.04 | -1.51 -1.64", "O8 | -1.51 1.39 2.52 | -0.01 -0.02 0.02 | 0.28 0.08 | -1.43 -1.61", "O9 | 1.45 -1.35 0.37 | 0.12 0.03 0.09 | 0.23 0.61 | -1.47 -1.15", "O10 | 0.77 2.67 2.57 | 0.00 -0.01 -0.03 | 0.01 0.03 | -1.66 -1.64", "O11 | -0.76 -2.75 0.44 | 0.04 0.09 -0.03 | 0.49 0.22 | -1.25 -1.50", "Al1 | 0.01 1.39 3.82 | -0.03 -0.03 -0.06 | 0.00 0.00 | 2.59 2.59", "Al2 | -0.02 -1.40 1.69 | -0.02 0.00 0.03 | 0.01 0.01 | 2.59 2.59", "Al3 | -2.40 0.00 -3.21 | -0.01 -0.01 0.01 | 0.00 0.00 | 2.59 2.59"]}, "curves_in_HSE06": {"columns": "x | Q in u½Å | the cell's energy in eV above its own minimum, of Zn_Al–Zn_Al(+1) | of Zn_Al–Zn_Al(0). Brackets mark a point that the curve leaves out, as one charge's electrons are changing their state there or before it, and a dash one that wasn't obtained.", "points": ["-1.74 | -2.97 | 2.644 | –", "-1.35 | -2.31 | 1.432 | (2.580)", "-0.95 | -1.62 | 0.630 | (1.522)", "-0.61 | -1.04 | 0.234 | 0.921", "0.00 | 0.00 | 0.000 | 0.347", "0.25 | 0.43 | 0.025 | 0.213", "0.50 | 0.85 | 0.087 | 0.105", "0.75 | 1.28 | 0.173 | 0.029", "1.00 | 1.71 | 0.290 | 0.000", "1.56 | 2.67 | (0.720) | 0.181", "2.01 | 3.43 | (1.253) | 0.617", "2.49 | 4.25 | – | 1.407", "3.00 | 5.12 | – | 2.602"]}, "host_crystal": {"primitive_cell_Å": ["-4.7596 0.0000 0.0000", "2.3798 -4.1219 0.0000", "-2.3798 1.3740 4.3321"], "supercell_matrix": [[-2, -3, -1], [0, 2, -1], [3, 0, -1]], "nearest_image_Å": 12.7, "means_over_directions_in_r²SCAN": {"optical_permittivity": 3.1, "static_permittivity": 10.1, "mean_longitudinal_optical_phonon_meV": 108}, "masses_of_one_band_and_valley_in_HSE06": {"electron": {"density_of_states": 0.38, "harmonic_mean": 0.38}, "hole": {"density_of_states": 2.1, "harmonic_mean": 0.9}}}, "notes_on_the_results": {"notes_with_values_in_HSE06_unless_they_name_another_method": ["In the search for starts Zn_Al–Zn_Al(+1) had another spin within 0.1 eV, so its spin is undecided.", "This Zn_Al–Zn_Al(0) lies 0.06 eV above the lowest that was found at that charge. The level between the two charges' lowest states is at 0.56 eV from the valence band's edge.", "In HSE06 the carrier moves to other atoms on the way to the conduction band, and the curves follow it. Its first orbital might give a lower barrier.", "In DD-r²SCAN and HISS the two states didn't keep one localised orbital and their own minima along the line, so there are no curves."]}, "run_times": ["HSE06 relaxation and search for lower electronic states in our DFT code, 3 runs (190 atoms): 28 to 55 s each on one H100.", "HSE06 in our DFT code: both charges' relaxations, the points of both curves, and the searches for lower electronic states (190 atoms): 271 s on one H100.", "HSE06 relaxation of the perfect supercell, and band edges in the primitive cell, in our DFT code (190 atoms): 22 s on one H200.", "HSE06 electron–phonon couplings with the band edges in our DFT code (190 atoms): 146 s on one H100.", "DD-r²SCAN in our DFT code: both charges' relaxations, the points of both curves, and the searches for lower electronic states (190 atoms): 376 s on one H100.", "DD-r²SCAN relaxation of the perfect supercell, and band edges in the primitive cell, in our DFT code (190 atoms): 14 s on one H200.", "HISS in our DFT code: both charges' relaxations, the points of both curves, and the searches for lower electronic states (190 atoms): 327 s on one H100.", "HISS relaxation of the perfect supercell, and band edges in the primitive cell, in our DFT code (190 atoms): 28 s on one H200.", "r²SCAN in our DFT code: both charges' relaxations, the points of both curves, and the searches for lower electronic states (190 atoms): 991 s on 32 vCPUs (Intel Xeon Platinum 8488C).", "r²SCAN relaxation of the perfect supercell, and band edges in the primitive cell, in our DFT code (190 atoms): 12 s on 32 vCPUs (AMD EPYC)."]}